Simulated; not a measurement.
{"formula": "Cd2GeSiAs4", "space_group": "I-4", "property": "point defect", "of": {"defect": "Li on Cd's site", "site": ["Cd", "2c", 0, 0.5, 0.25]}, "method": {"name": "DD-RSH-CAM supercell at one k-point, with the atoms held where r²SCAN+rVV10 left them after a search in PBEsol, and corrected for its size", "program": "VASP 6.6.1, with our DFT code for the band gap and the permittivities, and pydefect 0.10.1 for the correction", "known_error": "Four deep acceptors' levels were 0.4 to 1.2 eV deeper than measured."}, "notes": ["Only the nearest neighbours are listed, so longer bonds may be left out.", "A shallow level's depth isn't the hybrid's own, since the model takes its mass and permittivity from the study in r²SCAN."], "caution": "Some of these results are doubtful; see the notes after them.", "values": {"host_band_gap_eV": 1.09, "stable_charges": [0, -1], "transition_levels": [{"charges": "0/-1", "above_valence_band_eV": 0.02, "below_conduction_band_eV": 1.08, "kind": "shallow acceptor"}]}, "structure": {"cell": {"a": 5.927, "c": 11.061}, "sites": [["Cd", "2a", 0, 0, 0], ["Cd", "2c", 0, 0.5, 0.25], ["Ge", "2b", 0, 0, 0.5], ["Si", "2d", 0, 0.5, 0.75], ["As", "8g", 0.2158, 0.2557, 0.6278]], "relaxed_in": "r²SCAN+rVV10", "starting_structure": "a calculated one from the Open Quantum Materials Database"}, "ground_state": {"method": "r²SCAN+rVV10", "program": "our DFT code", "energy_above_hull_meV_per_atom": 0, "magnetic_order": "none"}, "notes_on_the_results": {"notes": ["Charges from +1 to −1 were calculated, in a supercell of 48 atoms whose images lie 10.9 Å apart. There, at one mean-value k-point, away from Γ, VASP relaxed nine defect structures with PBEsol, and then, with r²SCAN+rVV10, the best at each charge that the defect held. A relaxation stops, often at its first step in the second functional, once it is predicted to gain under 4 meV more in the first or 8 meV in the second, and that gain is counted. One that runs out of steps may have up to 50 meV left. The size correction (after Kumagai and Oba) uses a static permittivity of 14.9 to 15.0 by axis. Of two sites it is on the one that is lowest at a charge of −1, by 0.05 eV in PBEsol. Its other charges were started only there, and on another site its levels may differ.", "VASP then ran DD-RSH-CAM on two of the defect's structures and on the perfect cell, with the atoms held. Those are the states that were stable in r²SCAN or might become so, and the hybrid hasn't tested any other charge. The valence-band top is the perfect cell's highest level, moved by r²SCAN's step from its k-point to the true top, and the gap of 1.1 eV is DD-RSH-CAM's by our DFT code. DD-RSH-CAM's share of exact exchange falls from 100% at short range to 8% at long range, which is the inverse of the crystal's electronic permittivity, and is half way between at 0.4 Å.", "As the Fermi level rises through the gap, the defect's charge goes from 0 to −1. (0/−1) is shallow: no deeper state of its hole was found, and a hydrogen-like model with a calculated band mass of 0.27 free-electron masses binds it by roughly 0.016 eV. No positive state was found to be stable in the gap.", "Counting from the valence-band top, the study from r²SCAN+rVV10's energies, in HSE06's gap of 1.0 eV, has (0/−1) shallow, about 0.016 eV from the valence-band top by a hydrogen-like model.", "At a charge of −1, it has 4 As at 2.51 Å, where Cd had 4 As at 2.64 Å.", "In DD-RSH-CAM some of the charge is in a band at a charge of 0, so that state is left out.", "These further numbers aren't settled. A state at a charge of 0 isn't counted, since some of the charge is in a band. If it is counted, then by DD-RSH-CAM's own states, at 0 and −1, (0/−1) lies 0.10 eV inside the valence band. The energy of so spread a hole depends on the cell. At its one k-point, the perfect crystal's highest filled level lies 0.40 eV below the valence-band top, and the hole gains up to 0.14 eV by exchange with itself.", "The remaining notes are on the crystal's structure and ground state.", "At its size, the gap in r²SCAN+rVV10 is typically 20 to 40% too narrow, by our tests, and can be under half the real one."]}, "run_times": {"this_property": ["Our DFT code, r²SCAN DFPT permittivity and Born charges with their ground state (8 atoms, 200 k-points, further k-points of its own for the field's response): 1.8 min on 16 vCPUs (AMD EPYC).", "Our DFT code, RPA@r²SCAN dielectric matrix at one q-point with its ground state (8 atoms, 4 k-points, 811 empty bands, 150 eV screening cutoff): 14 s on 16 vCPUs (AMD EPYC).", "Our DFT code, DD-RSH-CAM single point (8 atoms, 75 k-points): 47 s on 16 vCPUs (AMD EPYC).", "Our DFT code, DD-RSH-CAM's screened stand-in single point with band energies (8 atoms, 75 k-points, bands at 2 k-points): 77 s on 16 vCPUs (AMD EPYC).", "Our DFT code, r²SCAN single point, 2 runs (8 atoms): 8 s (4×4×4 k-mesh) and 16 s (200 k-points) on 4 vCPUs (AMD EPYC).", "Our DFT code, r²SCAN single point with band energies, 3 runs (8 atoms): from 13 s (128 k-points, bands at 3 k-points) to 30 s (128 k-points, bands at 97 k-points) on 4 vCPUs (AMD EPYC), summing to 56 s.", "Our DFT code, HSE06 single point with band energies (8 atoms, 75 k-points, bands at 2 k-points): 71 s on 16 vCPUs (AMD EPYC).", "Our DFT code, r²SCAN DFPT Γ-point phonons, permittivity and Born charges with their ground state (8 atoms, 200 k-points, further k-points of its own for the field's response): 2.4 min on 16 vCPUs (AMD EPYC).", "pydefect, finite-size charge corrections, 9 runs: 2 to 3 s each on 4 vCPUs (AMD EPYC), summing to 20 s.", "Its runs, timed or not, include those on the perfect crystal, and the semilocal search for the defect's structures."]}}